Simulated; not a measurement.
{"series": "Core levels after adsorption of the compounds MI4 on amorphous HfO₂ with 6.7 OH per nm²", "what_changes": "the central atom M", "about": "These values are gathered from the members' own records, and the series may have further members that aren't given here. A pair of members is compared in the methods that have both. The methods disagree on it if two put it in opposite orders, each by more than any stated margin, and it's otherwise too close to tell if one is within that margin. Signs are counted likewise. A percentage is null where the mean size is within the margin. Agreement between methods doesn't show that they're right.", "quantities": [{"quantity": "shift of the named atom's line from the free molecule's, in eV", "methods_and_checks": ["Plane-wave PAW DFT in VASP 6.6.1, as the difference of total energies with and without a core hole, corrected on a surface for the hole's periodic images. Each functional takes the same structure, which r²SCAN+rVV10 in our DFT code relaxed, mostly from a learned potential's proposal. Each element's binding energies are tied to one measured line, so the functionals' agreement on their size shows little, and it's their changes between members that test them. The runs have a frozen core, and on our test molecules r²SCAN's 2p shifts of Al, Si, P and S were on average 6 to 7% larger than all-electron PySCF's, by up to 0.6 eV, and some metals' were off by as large a share or more. A small shift whose initial- and final-state parts nearly cancel can be off by a larger one. A member with unlike atoms of an element gives the sort that its note names. Unless the quantity names an element, that atom can be of another element from one member to the next, as the one that binds comes first. Outside metals each face has its own zero, its vacuum level, so a change of binding energy between faces includes that of their potentials, and spectra wouldn't show it as it stands. Members can differ in their site and coverage, and their own records have the known errors."], "members": [{"member": "SiI4", "note": "2p3/2 of Si in SiI4, bonded to 4 I, and to 2 O of the surface; counted from free SiI4's Si bonded to 4 I; its sort is unchecked against measurements", "r²SCAN": -1.78, "HSE06": -1.7, "PBEsol": -1.85}, {"member": "TiI4", "note": "Its energy was slow to settle, probably as electrons drifted into a level that the hole pulls down, so every functional's value may include some or all of that transfer.", "r²SCAN": -1.35, "HSE06": -1.18, "PBEsol": -1.41}, {"member": "HfI4", "note": "4f7/2 of Hf in HfI4, bonded to 4 I, and to 2 O of the surface; counted from free HfI4's Hf bonded to 4 I; its sort is unchecked against measurements", "r²SCAN": -1.9, "HSE06": -1.88, "PBEsol": -1.98}], "agreement": {"margin": 0.1, "all methods": {"on_each_member's_sign": {"agree": 3, "disagree": 0}, "on_each_pair's_order": {"agree": 3, "disagree": 0}}, "HSE06 against r²SCAN": {"on_each_member's_sign": {"agree": 3, "disagree": 0}, "on_each_pair's_order": {"agree": 3, "disagree": 0}, "mean_difference": 0.09, "mean_absolute_difference_as_percent_of_the_mean_size": 5.4, "mean_absolute_difference_in_changes_between_members_as_percent_of_their_mean_size": 27.3}, "PBEsol against r²SCAN": {"on_each_member's_sign": {"agree": 3, "disagree": 0}, "on_each_pair's_order": {"agree": 3, "disagree": 0}, "mean_difference": -0.07, "mean_absolute_difference_as_percent_of_the_mean_size": 4.2, "mean_absolute_difference_in_changes_between_members_as_percent_of_their_mean_size": 3.6}}}, {"quantity": "I 3d5/2 binding energy from the clean face's vacuum level, in eV", "methods_and_checks": ["Plane-wave PAW DFT in VASP 6.6.1, as the difference of total energies with and without a core hole, corrected on a surface for the hole's periodic images. Each functional takes the same structure, which r²SCAN+rVV10 in our DFT code relaxed, mostly from a learned potential's proposal. Each element's binding energies are tied to one measured line, so the functionals' agreement on their size shows little, and it's their changes between members that test them. The runs have a frozen core, and on our test molecules r²SCAN's 2p shifts of Al, Si, P and S were on average 6 to 7% larger than all-electron PySCF's, by up to 0.6 eV, and some metals' were off by as large a share or more. A small shift whose initial- and final-state parts nearly cancel can be off by a larger one. A member with unlike atoms of an element gives the sort that its note names. Unless the quantity names an element, that atom can be of another element from one member to the next, as the one that binds comes first. Outside metals each face has its own zero, its vacuum level, so a change of binding energy between faces includes that of their potentials, and spectra wouldn't show it as it stands. Members can differ in their site and coverage, and their own records have the known errors."], "members": [{"member": "SiI4", "note": "3d5/2 of I in SiI4, bonded to Si, and to Hf of the surface; its sort is unchecked against measurements", "r²SCAN": 623.33, "HSE06": 623.36, "PBEsol": 623.39}, {"member": "TiI4", "note": "", "r²SCAN": 623.44, "HSE06": 623.51, "PBEsol": 623.48}, {"member": "HfI4", "note": "3d5/2 of I in HfI4, bonded to Hf, and to Hf of the surface; its sort is unchecked against measurements", "r²SCAN": 623.56, "HSE06": 623.61, "PBEsol": 623.59}], "agreement": {"margin": 0.1, "all methods": {"on_each_member's_sign": {"agree": 3, "disagree": 0}, "on_each_pair's_order": {"agree": 1, "disagree": 0, "too_close_to_tell": 2}}, "HSE06 against r²SCAN": {"on_each_member's_sign": {"agree": 3, "disagree": 0}, "on_each_pair's_order": {"agree": 2, "disagree": 0, "too_close_to_tell": 1}, "mean_difference": 0.05, "mean_absolute_difference_as_percent_of_the_mean_size": 0.0, "mean_absolute_difference_in_changes_between_members_as_percent_of_their_mean_size": 17.4}, "PBEsol against r²SCAN": {"on_each_member's_sign": {"agree": 3, "disagree": 0}, "on_each_pair's_order": {"agree": 2, "disagree": 0, "too_close_to_tell": 1}, "mean_difference": 0.0433, "mean_absolute_difference_as_percent_of_the_mean_size": 0.0, "mean_absolute_difference_in_changes_between_members_as_percent_of_their_mean_size": 13.0}}}, {"quantity": "shift from the substrate's own line, of a surface atom that the species has changed, in eV", "methods_and_checks": ["Plane-wave PAW DFT in VASP 6.6.1, as the difference of total energies with and without a core hole, corrected on a surface for the hole's periodic images. Each functional takes the same structure, which r²SCAN+rVV10 in our DFT code relaxed, mostly from a learned potential's proposal. Each element's binding energies are tied to one measured line, so the functionals' agreement on their size shows little, and it's their changes between members that test them. The runs have a frozen core, and on our test molecules r²SCAN's 2p shifts of Al, Si, P and S were on average 6 to 7% larger than all-electron PySCF's, by up to 0.6 eV, and some metals' were off by as large a share or more. A small shift whose initial- and final-state parts nearly cancel can be off by a larger one. A member with unlike atoms of an element gives the sort that its note names. Unless the quantity names an element, that atom can be of another element from one member to the next, as the one that binds comes first. Outside metals each face has its own zero, its vacuum level, so a change of binding energy between faces includes that of their potentials, and spectra wouldn't show it as it stands. Members can differ in their site and coverage, and their own records have the known errors."], "members": [{"member": "SiI4", "note": "4f7/2 of surface Hf bonded to 6 O, and to I of the species; its sort is unchecked against measurements", "r²SCAN": 0.4, "HSE06": 0.44, "PBEsol": 0.35}, {"member": "TiI4", "note": "4f7/2 of surface Hf bonded to 6 O, and to I of the species; its sort is unchecked against measurements", "r²SCAN": 0.35, "HSE06": 0.39, "PBEsol": 0.29}, {"member": "HfI4", "note": "4f7/2 of surface Hf bonded to 6 O, and to I of the species; its sort is unchecked against measurements", "r²SCAN": 0.4, "HSE06": 0.44, "PBEsol": 0.34}], "agreement": {"margin": 0.1, "all methods": {"on_each_member's_sign": {"agree": 3, "disagree": 0}, "on_each_pair's_order": {"agree": 0, "disagree": 0, "too_close_to_tell": 3}}, "HSE06 against r²SCAN": {"on_each_member's_sign": {"agree": 3, "disagree": 0}, "on_each_pair's_order": {"agree": 0, "disagree": 0, "too_close_to_tell": 3}, "mean_difference": 0.04, "mean_absolute_difference_as_percent_of_the_mean_size": 10.4, "mean_absolute_difference_in_changes_between_members_as_percent_of_their_mean_size": null}, "PBEsol against r²SCAN": {"on_each_member's_sign": {"agree": 3, "disagree": 0}, "on_each_pair's_order": {"agree": 0, "disagree": 0, "too_close_to_tell": 3}, "mean_difference": -0.0567, "mean_absolute_difference_as_percent_of_the_mean_size": 14.8, "mean_absolute_difference_in_changes_between_members_as_percent_of_their_mean_size": null}}}]}